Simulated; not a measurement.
{"formula": "Sr2CoSbO6", "space_group": "P2_1/c", "property": "effective masses", "method": {"name": "r²SCAN+U without spin–orbit coupling or phonons, as the bare bands' conductivity masses, averaged over each edge's carriers at 300 K", "program": "The DFT code and BoltzTraP2 26.3.1"}, "notes": ["A carrier's mass is the harmonic mean over directions.", "The distance to the next band is the least at one k-point, among the states within 0.1 eV of the edge.", "Spin–orbit coupling on its heavy atoms can change the masses markedly.", "The moments are held in their order, which a real crystal may have lost at 300 K. Another order, even of nearly the same energy, can halve or double a heavy mass.", "These masses can depend strongly on the U, and with the same U two codes differed by a quarter in one of our tests. Real carriers in such a crystal may hop as small polarons, which are left out.", "Coordinates of k are in the reciprocal axes of the conventional cell.", "The remaining notes are on the crystal's structure and ground state.", "In our tests on oxides, the gap in r²SCAN with a U missed measured ones by 0.5 eV on average, and was about as often too wide as too narrow.", "r²SCAN+U can choose the wrong magnetic order, or give one to a crystal that really has none."], "caution": "Some of these results are doubtful; see the notes after them.", "structure": {"cell": {"a": 5.679, "b": 5.649, "c": 9.551, "beta": 126.07}, "sites": [["Sr", "4e", 0.2517, 0.0101, 0.7502], ["Co", "2a", 0, 0, 0], ["Sb", "2d", 0.5, 0, 0.5], ["O", "4e", 0.1949, 0.0033, 0.2434], ["O", "4e", 0.2681, 0.7303, 0.0261], ["O", "4e", 0.2971, 0.2404, 0.026]], "relaxed_in": "r²SCAN+U (U = 2.3 eV on Co)", "starting_structure": "a calculated one from the Alexandria database"}, "values": {"electron_mass_mₑ": 12, "electron_masses_by_direction_mₑ": {"at 2° from the normal to the ab plane": 5.4, "along b": 24, "at 2° from a": 32}, "electron_density_of_states_mass_mₑ": 11, "effective_density_of_conduction_states_at_300_K_per_cm3": 9.5e+20, "conduction_bottom_at": "zone-boundary point k = (0.5, 0, 0)", "distance_to_the_next_conduction_band_of_its_spin_eV": 0.0, "hole_mass_mₑ": 1.1, "hole_masses_by_direction_mₑ": {"along b": 0.57, "at 3° from a": 1.3, "at 3° from the normal to the ab plane": 14}, "hole_density_of_states_mass_mₑ": 2.2, "effective_density_of_valence_states_at_300_K_per_cm3": 8e+19, "valence_top_at": "Γ", "distance_to_the_next_valence_band_of_its_spin_eV": 0.04}, "ground_state": {"method": "r²SCAN+U", "program": "dft", "energy_above_hull_meV_per_atom": 5, "magnetic_order": "antiferromagnetic", "kind_of_order_is_decided_in_this_method": false}, "notes_on_the_results": {"notes": ["The gap of these bands, 1.60 eV, is well under HSE06's, 2.82, but HSE06 can overstate the gaps of such compounds, so either may be the nearer."], "on_the_method": {"known_error": "We have no test on magnets or on bands as narrow as its electrons', whose masses depend strongly on the functional and the U, and whose real carriers often hop as small polarons."}}, "run_times": {"this_property": ["r²SCAN+U single point with band energies, 5 runs (20 atoms, 150 k-points, spin-polarised): from 41 s (bands at 101 k-points) to 61 s (bands at 320 k-points) on 16 vCPUs (AMD EPYC), summing to 4.2 min.", "BoltzTraP2, band interpolation and Boltzmann transport (20 atoms, 16 bands, 632 irreducible k-points): 17 s on 4 vCPUs (Intel Xeon).", "Together these used 69 vCPU-minutes."]}}